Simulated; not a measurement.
{"formula": "NaErSi2O6", "space_group": "C2/c", "property": "refractive index and optical absorption", "method": {"name": "r²SCAN by independent particles, moved to HSE06's gap, without excitons, local fields, phonons or spin–orbit coupling", "program": "our DFT code", "known_error": "We have no test with 4f electrons held in the core, and in our tests on 54 other crystals with direct gaps over 1.2 eV, it missed the refractive index measured below the gap by 3% on average."}, "notes": ["The 4f electrons of Er are held in the core, so every transition from or to them is missing, and the real crystal can absorb light below these onsets.", "The onsets share the error of HSE06's gap. In our tests on 19 crystals other than halides to which it gave over 6 eV, HSE06 missed the measured gap, mostly an edge of absorption, by 0.65 eV on average, and was usually too narrow.", "The remaining notes are on the crystal's structure and ground state.", "Er is calculated as trivalent, with its 4f electrons held in the core, so their moment and levels are left out. Its PAW file is pslibrary's, regenerated with an added f projector that was set by agreement with VASP.", "The gap in r²SCAN is usually too narrow, but the 4f levels that are left out, above all Pr's and Tb's, can really lie inside a wide gap, and make the real one narrower still."], "values": {"refractive_index_at_long_wavelengths": 1.64, "electronic_permittivity": 2.69, "refractive_index_at_589_nm": 1.65, "refractive_index_at_589_nm_by_polarisation": {"at 13° from c": 1.64, "along b": 1.66, "at 30° from a": 1.66}, "birefringence_at_long_wavelengths": 0.017, "birefringence_at_589_nm": 0.018, "abbe_number": 70, "onset_of_direct_absorption_at_1_per_μm_eV": 7.35, "onset_above_band_gap_eV": 0.56, "onset_of_direct_absorption_at_10_per_μm_eV": 8.23, "direct_absorption_at_589_nm_per_μm": 0, "efficiency_of_an_ideal_solar_cell_0.5_μm_thick_by_direct_absorption_percent": 0.0}, "structure": {"cell": {"a": 10.097, "b": 9.471, "c": 5.404, "beta": 107.03}, "sites": [["Na", "4e", 0, 0.1901, 0.25], ["Er", "4e", 0, 0.6113, 0.25], ["Si", "8f", 0.2087, 0.0838, 0.742], ["O", "8f", 0.1232, 0.4213, 0.1597], ["O", "8f", 0.1401, 0.2362, 0.6787], ["O", "8f", 0.1524, 0.0085, 0.9698]], "relaxed_in": "r²SCAN", "starting_structure": "a calculated one from the Alexandria database"}, "ground_state": {"method": "r²SCAN", "program": "our DFT code", "energy_above_hull_meV_per_atom": 0, "magnetic_order_without_4f_moments": "none"}, "notes_on_the_results": {"notes": ["Every transition is moved up by 1.07 eV, which makes the least direct gap 6.79 eV, as in HSE06. That is also its band gap.", "The transition across r²SCAN's least direct gap, at Γ, is weak: its Kane energy 2|p|²/m is 0.54 eV, as a mean over polarisations. The first transition at that point whose mean Kane energy is 1 eV or more lies 0.92 eV higher.", "Direct absorption that is under 1 per μm, but can still matter in a thick piece, begins at the least direct gap of 6.79 eV.", "Some polarisation reaches 1 per μm at 6.92 eV, and at 7.67 eV all of them do, a spread of 0.76 eV. The first polarisation lies at 20° from c and the last along b, 90° apart.", "Up to 14 eV, the mean ε₂, smoothed by 0.1 eV, has peaks of 2.7 at 10.1 eV and 3.3 at 11.9 eV."]}, "run_times": {"this_property": ["Our DFT code, HSE06 single point with band energies (20 atoms, 24 k-points, bands at 4 k-points): 62 s on 16 vCPUs (Intel Xeon).", "Our DFT code, r²SCAN single point with independent-particle optics (20 atoms, 75 k-points, 134 bands, k·p interpolation between the k-points): 1.7 min on 4 vCPUs (Intel Xeon).", "Our DFT code, r²SCAN single point with independent-particle optics (20 atoms, 75 k-points, 1 k-point for the optics, 49 empty bands): 31 s on 4 vCPUs (Intel Xeon).", "Together these used 25 vCPU-minutes."]}}